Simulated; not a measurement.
{"formula": "RbAgThSe3", "space_group": "Cmcm", "property": "band gap", "method": {"name": "HSE06, without phonons or spin–orbit coupling, but for the values that name the coupling", "program": "dft", "known_error": "In our tests on 80 compounds of Cu or Ag, HSE06 missed the measured gap by 0.35 eV on average, and was usually too narrow."}, "notes": ["The change that spin–orbit coupling makes to the gap is from HSE06 made self-consistent with it.", "Coordinates of k are in the reciprocal axes of the conventional cell."], "structure": {"cell": {"a": 4.315, "b": 14.827, "c": 11.043}, "sites": [["Rb", "4c", 0, 0.2537, 0.25], ["Ag", "4c", 0, 0.5389, 0.25], ["Th", "4a", 0, 0, 0], ["Se", "4c", 0, 0.9324, 0.25], ["Se", "8f", 0, 0.3704, 0.5467]], "relaxed_in": "r²SCAN+rVV10", "starting_structure": "a calculated one from the Open Quantum Materials Database"}, "values": {"band_gap_eV": 2.77, "gap_type": "indirect", "valence_top_at": "Γ", "conduction_bottom_at": "zone-boundary point k = (0, 1, 0)", "least_direct_gap_eV": 2.84, "least_direct_gap_at": "zone-boundary point k = (0, 1, 0)", "band_gap_with_spin_orbit_eV": 2.7, "least_direct_gap_with_spin_orbit_eV": 2.8}, "ground_state": {"method": "r²SCAN+rVV10", "program": "dft", "energy_above_hull_meV_per_atom": 0, "band_gap_eV": 2.37, "band_gap_with_spin_orbit_eV": 2.32, "magnetic_order": "none"}, "run_times": {"this_property": ["HSE06 single point with band energies (12 atoms, 24 k-points, bands at 5 k-points): 24 s on 16 vCPUs (AMD EPYC).", "HSE06 single point (12 atoms, 12 k-points): 13 s on 16 vCPUs (AMD EPYC).", "HSE06+SOC single point (12 atoms, 12 k-points): 87 s on 16 vCPUs (AMD EPYC).", "Together these used 33 vCPU-minutes."]}}